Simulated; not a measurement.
{"formula": "RuSbTe", "space_group": "P2_1/c", "property": "point defect", "of": {"defect": "Ru vacancy"}, "method": {"name": "HSE06 supercell at one k-point, with the atoms held where r²SCAN left them after a search in PBEsol, and corrected for its size", "program": "VASP 6.6.1, with our DFT code for the band gap and the permittivities, and pydefect 0.10.1 for the correction", "known_error": "This sort of defect wasn't checked systematically, but donors' levels deeper than 0.1 eV were 0.3 eV from measured ones on average, and anion vacancies' 0.5 eV."}, "notes": ["Charges from +2 to −4 were calculated, in a supercell of 48 atoms whose images lie 9.8 Å apart. There, at one mean-value k-point, away from Γ, VASP relaxed 17 defect structures with PBEsol, and then, with r²SCAN, the best at each charge that the defect held. A relaxation stops, often at its first step in the second functional, once it is predicted to gain under 4 meV more in the first or 8 meV in the second, and that gain is counted. One that runs out of steps may have up to 50 meV left. The size correction (after Kumagai and Oba) uses a static permittivity of 30 to 31 by axis.", "Each charge's spin was chosen at a k-point that splits degenerate levels, and in PBEsol unless another came close there, so a higher one may be the true one."], "caution": "Some of these results are doubtful; see the notes after them.", "values": {"host_band_gap_eV": 1.07}, "structure": {"cell": {"a": 6.648, "b": 6.565, "c": 6.712, "beta": 113.97}, "sites": [["Ru", "4e", 0.2233, 0.0003, 0.2062], ["Sb", "4e", 0.3591, 0.1396, 0.618], ["Te", "4e", 0.1538, 0.635, 0.3201]], "relaxed_in": "r²SCAN", "starting_structure": "a calculated one from the Materials Project"}, "ground_state": {"method": "r²SCAN", "program": "our DFT code", "energy_above_hull_meV_per_atom": 18, "magnetic_order": "none"}, "notes_on_the_results": {"notes": ["VASP then ran HSE06 on five of the defect's structures and on the perfect cell, with the atoms held. Those are the states that were stable in r²SCAN or might become so, and the hybrid hasn't tested any other charge. The valence-band top is the perfect cell's highest level, moved by r²SCAN's step from its k-point to the true top, and the gap of 1.1 eV is HSE06's by our DFT code. These values leave out spin–orbit coupling, which hardly changes the ground state's gap.", "A charge of +2 or −4 isn't counted, since its last carriers may belong to the host, and stay near the defect only in so small a cell. But it may be a real state of the defect.", "As the Fermi level rises through the gap, the defect's charge seems to go from +2 to +1, then 0, then −1, then −4. (+2/+1) isn't settled, and came out 0.34 eV above the valence-band top and 0.73 eV below the conduction-band bottom. (+1/0) isn't settled, and came out 0.45 eV above the valence-band top and 0.62 eV below the conduction-band bottom. (0/−1) isn't settled, and came out 0.56 eV above the valence-band top and 0.50 eV below the conduction-band bottom. (−1/−4) isn't settled: at a charge of −2, a further hole may well be held like the one before it, but this method can't show by how much. The charge of −1 may not be stable at all, since the state at a charge of −3 may lie lower.", "Counting from the valence-band top, the study from r²SCAN's energies, in the same gap, has (+1/0) at 0.51 eV; (0/−1) at 0.63 eV.", "At a charge of 0, with two unpaired electrons, its 3 nearest Te (at first 2.60 Å away) move about 0.1 Å inwards, its 3 nearest Sb (at first 2.69 Å away) move about 0.1 Å outwards, and its nearest Ru (at first 3.13 Å away) moves about 0.05 Å outwards. At a charge of −1, with one unpaired electron and 39% of the atoms' spin on one Ru and one Sb, its 3 nearest Te (at first 2.60 Å away) move about 0.1 Å inwards, its 3 nearest Sb (at first 2.69 Å away) move about 0.05 Å outwards, and its nearest Ru (at first 3.13 Å away) moves about 0.05 Å outwards. At a charge of +1, with one unpaired electron and 36% of the atoms' spin on one Sb and one Ru, its 3 nearest Te (at first 2.60 Å away) move about 0.05 Å inwards, its 3 nearest Sb (at first 2.69 Å away) move about 0.15 Å outwards, and its nearest Ru (at first 3.13 Å away) moves about 0.05 Å outwards. At a charge of +2, its 3 nearest Te (at first 2.60 Å away) move about 0.05 Å inwards, its 3 nearest Sb (at first 2.69 Å away) move about 0.15 Å outwards, and its nearest Ru (at first 3.13 Å away) moves about 0.05 Å outwards. At a charge of −4, its 3 nearest Te (at first 2.60 Å away) move about 0.1 Å inwards, its 3 nearest Sb (at first 2.69 Å away) move by under 0.05 Å on average, and its nearest Ru (at first 3.13 Å away) moves about 0.15 Å outwards.", "At a charge of −4 a carrier has a wide orbital, which in so small a cell gains up to 0.12 eV too much by exchange with itself, so it may be bound that much less.", "These further numbers aren't settled. By HSE06's own states, at +2, +1, 0, −1 and −4, (−1/−4) lies 0.09 eV below the conduction-band bottom. The energy of so spread an electron depends on the cell. At its one k-point, the perfect crystal's lowest empty level lies 0.17 eV above the conduction-band bottom, and the electron gains up to 0.12 eV by exchange with itself.", "The study in r²SCAN has these doubts, which the hybrid hasn't tested. Two or more of the vacancy's holes can bond the anions around it in many ways, and the search began from few of those. In our tests on cations' vacancies a wider one lowered some states by over 1 eV, and changed the stable charges of 25 of 38, mostly by adding a positive one low in the gap. So at the charges that hold that many holes the energy may be too high, and a stable charge or a level may be missing or wrong.", "In r²SCAN another spin lay about as low at a charge of 0. The hybrid wasn't run with that spin, so such a charge may be more stable than it seems here.", "The remaining notes are on the crystal's structure and ground state.", "The crystal lies 18 meV per atom above another structure of this formula, one from our own calculations in space group P2_1/c too but with its atoms arranged differently.", "Without spin–orbit coupling, a narrow gap in r²SCAN of a compound of Sb, Te, Hg or Tl can be too wide as well as too narrow."]}, "run_times": {"this_property": ["Our DFT code, r²SCAN single point (12 atoms, 32 k-points): 10 s on 4 vCPUs (AMD EPYC).", "Our DFT code, HSE06 single point with band energies (12 atoms, 64 k-points, bands at 4 k-points): 3.8 min on 16 vCPUs (AMD EPYC).", "Our DFT code, HSE06 single point (12 atoms, 64 k-points): 2.6 min on 16 vCPUs (AMD EPYC).", "Our DFT code, r²SCAN single point with band energies (12 atoms, 72 k-points, bands at 4 k-points): 14 s on 4 vCPUs (AMD EPYC).", "Our DFT code, r²SCAN DFPT Γ-point phonons, permittivity and Born charges with their ground state (12 atoms, 96 k-points, further k-points of its own for the field's response): 2.8 min on 16 vCPUs (AMD EPYC).", "pydefect, finite-size charge corrections, 26 runs: 2 to 3 s each on 4 vCPUs, summing to 57 s.", "Its runs, timed or not, include those on the perfect crystal, and the semilocal search for the defect's structures."]}}